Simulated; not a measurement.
{"title": "Cl₂ breaking the Sn–Si back bond of (*Si)₂SnCl₂, on Si(100)-(2×1), with one Cl on each dimer atom (after 1 Cl₂)", "sort": "cleavage of a back bond", "process": "chemical etching, by neutral molecules or atoms in a vacuum, with no ions, light or solvent", "equation": "(*Si)₂SnCl₂ + Cl₂(g) → (*Si)SnCl₃ + *SiCl", "notation": "A star marks an atom that is bound to the rest of the solid, a dot a dangling bond, and (g) one molecule or atom in the gas.", "surface": "Si(100)-(2×1), with one Cl on each dimer atom. Sn took the place of the reacting Si atom. The surface had already been through (*Si)₂(*SiCl)SnCl + Cl₂(g) → (*Si)₂SnCl₂ + *SiCl₂. Each earlier step gave the lowest such product that a search found, whatever its barrier.", "molecules": ["Cl₂, chlorine"], "series": [{"series": "A molecule breaks one of a surface atom's bonds (the proton's relay: none; the surface: Si(100)-(2×1), with one Cl on each dimer atom; the site: 1; the bond: to *Si (a back bond); the atom's end groups: Cl₂; the atom's bonds to the solid: 2; the earlier steps: 1 × Cl₂; the reacting element: Sn)", "what_changes": "the etchant", "here": "Cl₂"}, {"series": "A molecule breaks one of a surface atom's bonds (the etchant: Cl₂; the proton's relay: none; the surface: Si(100)-(2×1), with one Cl on each dimer atom; the site: 1; the bond: to *Si (a back bond); the atom's end groups: Cl₂; the atom's bonds to the solid: 2; the earlier steps: 1 × Cl₂)", "what_changes": "the reacting element", "here": "Sn"}, {"series": "A molecule breaks one of a surface atom's bonds (the etchant: Cl₂; the proton's relay: none; the surface: Si(100)-(2×1), with one Cl on each dimer atom; the site: 1; the atom's end groups at first: Cl; the reacting element: Sn; the kind of bond: one to the solid; the earlier steps' gas: Cl₂)", "what_changes": "the number of earlier steps on that atom, and where an atom has unlike bonds the one that breaks", "here": "1, (*Si)₂SnCl₂, bond to *Si (a back bond)"}, {"series": "A molecule breaks one of a surface atom's bonds (the etchant: X₂; the proton's relay: none; the surface: Si(100)-(2×1), with one X on each dimer atom; the site: 1; the bond: to *Si (a back bond); the atom's end groups: X₂; the atom's bonds to the solid: 2; the earlier steps: 1 × X₂; the reacting element: Sn)", "what_changes": "the halogen X", "here": "Cl"}], "method": {"slab": "The slab was cut from the bulk crystal, with 7 atomic layers and an H-capped back. The lowest 2 layers and their H are held. For this record DFT relaxed all but the 32 held atoms of the slab's 82 (SnSi₅₅H₁₆Cl₁₀), in a periodic cell of 10.87 by 10.87 Å at 90° (1.18 nm²) that is 27.5 Å high. The cell's sides and the held atoms' places were set beforehand, with our DFT code, another plane-wave PAW code.", "dft": "Plane-wave PAW DFT in VASP 6.6.1, with a cutoff of 500 eV, a 2×2 mesh of k-points shifted from Γ by 0.5 and 0.5 of a step, Gaussian smearing of 0.01 eV and a dipole correction. Each gas is one molecule in a box, at the same cutoff. The PAW datasets are VASP's Cl_h, H_GW, Si and Sn_d, whose projectors are applied in real space on slabs. Structures were converged on r²SCAN+rVV10's own forces, to 0.03 eV/Å unless a doubt says otherwise, by our optimiser, in which a learned potential only chooses the next point. Each energy is then a single point from a fresh start, with its total moment held at a whole number. Where a closed shell on a slab had orbitals that polarise easily, or a narrow gap, a start with opposed moments was tried too, and a triplet if that won, if the gap was narrow or, in r²SCAN+rVV10, if one atom had filled and empty levels close together. A molecule with a small gap was tried at other total moments. Other methods began from r²SCAN+rVV10's moments, and on a slab kept an open shell's total. The lowest state is given, and that search can miss a lower one. The values in HSE06-D3(BJ), rev-vdW-DF2 and RPBE are such single points on r²SCAN+rVV10's structures, and not those methods' own minima or saddles. RPBE has no dispersion term, so can put a state that dispersion binds, as it does a large adsorbed molecule, far too high. Short launches in RPBE start each run, seed its spins, and print the charges of r²SCAN+rVV10's orbitals, which they then hold still. Their energies and forces, of which VASP can warn, aren't used. HSE06's exact exchange is on VASP's coarser grid (PRECFOCK = Fast), which by an estimate puts about 1% of such cases off by 0.02 to 0.05 eV, or over 10% of a small value.", "search": "Paths were searched with the potential PET-MAD (PET-MAD-S 1.6, learned from r²SCAN without spin), with D3(BJ) added. From 2 choices of reacting atoms it relaxed 110 poses with the bonds half made, tried to climb from 20 of them to saddles, and drove the bonds from 26 other starts, and found 3 paths, repeats included. 2 of the lowest paths were then tried in DFT. A path, or another reaction altogether, may exist. Beside those counts, a second search from 33 new starts, with another learned potential, offered DFT no further path. Paths that begin after some other reaction were refused. That was so for 7 of the first search's tries, so another reaction may come first. Products with no other broken bond were also sought from every side of the bond. In a further try DFT started again from 1 saddle of earlier searches, with the product at any like bond now counting. Of 1 start, 1 gave the step's new bonds with no other change, and none took the etchant to another atom or bond. That gave no whole path that could be used. The adsorbed complex was relaxed from a minimum that this try or an earlier search had met.", "zero_point_terms": "They are harmonic, from the vibrations of 11 atoms at and around the reacting bonds, with all the others held. DFT's are from central differences of 0.03 Å, which soften the turning of an X–H, so that a free H₂'s or HF's reads up to about 200i cm⁻¹. "}, "known_errors": ["Where 17 saddles from the same search were set against experiments, mostly for small molecules on silicon and metals, r²SCAN+rVV10's energy from the gas was off by 0.38 eV on average (70% of their mean size), and too low in 16. Against seven measured activation energies of eliminations from silanes, halodisilanes and germanes in the gas, r²SCAN+rVV10 with zero-point terms was off by 0.18 eV on average (8%), and missed our mark on the changes between like reactions (0.28 eV off, or about 100% of their mean size). On those molecules ωB97M-V (7%) and CCSD(T) (5%) met our marks. The highest step of one atom's removal didn't predict the measured activation energies of eight whole etches of Si and SiO₂, and missed our mark. Three of those, all by halogens or their atoms, had a stage for which no path to a stable product was found, and the other five were off by 0.8 eV on average (about 80%). These checks, and any counts of repeated searches, are from calculations in our DFT code, another code. The quickest 26 of 28 steps that were searched afresh in both codes had the same sort of outcome, though in one a search found only a part of the path. Their r²SCAN+rVV10 barriers and other energies differed by a mean 0.018 eV (under 2%), and by at most 0.05 eV but for two reaction energies (0.13 and 0.28 eV), whose searches probably found different products. The other 2 weren't compared.", "In a random 44 steps with a whole barrier, a harder search from another seed moved that by a mean 0.04 eV (3%), and lowered no highest saddle by over 0.05 eV, but in two it found only a barrier 0.3 or 0.5 eV (5 or 48%) higher. Of eight with a partial or stray path, it lowered one by 1.05 eV (75% of those barriers' mean). Of 11 with no barrier, it gave a saddle in one. ", "Energies are electronic ones, extrapolated to no smearing, with no zero-point, thermal or entropy terms and no spin–orbit coupling. They hold for this slab and coverage, and the slab's size wasn't varied for this case.", "A surface that earlier steps prepared may not be in its lowest form. "], "doubts": ["In this step both of the molecule's halves form new bonds. A step in which one atom is taken and the rest escapes as a radical wasn't searched, and may be easier.", "Some of these results are doubtful; see the notes after them."], "reacting_bonds": {"mechanism_searched": "The reacting Sn atom gains Cl, and the Si atom from which it parts gains Cl.", "where_the_product's_search_began": "directly", "bonds_to_form": ["Sn49–Cl83", "Si41–Cl84"], "bonds_to_break": ["Cl83–Cl84", "Sn49–Si41"]}, "outcome": "No path for this step was found, so the barrier is unknown. The search ended thus: “The etchant had already reacted where the path began.” The product is the lowest that a separate search with the potential found, relaxed by DFT. But a freer search for the etchant's first reaction there, which has a record of its own, did find a path on which this bond parts.", "values": [{"quantity": "barrier", "definition": "No path was found.", "eV": null}, {"quantity": "adsorption energy", "definition": "The energy of the adsorbed complex less that of the reactants apart. It's negative where the gas binds, before it reacts. Only places near the reacting sites were searched.", "eV": {"r²SCAN+rVV10": -0.26, "HSE06-D3(BJ)": -0.24, "rev-vdW-DF2": -0.25, "RPBE": 0.1}, "agreement": "The slab's 3 methods with dispersion agree on the sign, and span 0.02 eV, or 8% of r²SCAN+rVV10's value. RPBE, without dispersion, has the opposite sign to r²SCAN+rVV10.", "zero_point_term_to_add_eV": {"r²SCAN+rVV10": 0.02}}, {"quantity": "reaction energy, with further reactions", "definition": "The energy of the surface after the step less that of the reactants apart. It's negative where the step releases energy. In the surface after the step Cl83 lies 2.0 Å under Sn49, where it may not get directly from the gas. It isn't that of the equation as written, since other bonds have changed too (in the surface after the step, Sn49–Cl73 parted).", "eV": {"r²SCAN+rVV10": -2.68, "HSE06-D3(BJ)": -2.63, "rev-vdW-DF2": -2.73, "RPBE": -1.75}, "agreement": "The slab's 3 methods with dispersion agree on the sign, and span 0.10 eV, or 4% of r²SCAN+rVV10's value. RPBE, without dispersion, has the same sign as r²SCAN+rVV10.", "zero_point_term_to_add_eV": {"r²SCAN+rVV10": 0.04}}], "states": {"about": "All of these are r²SCAN+rVV10's, unless a key names another method. An atom's number is its place in the cell, and a bonded neighbour is any atom within about 1.3 times the sum of the covalent radii, which at a saddle can be a mere contact. Energies count from the surface before the step, with any arriving gas far away. A slab's gap and edges are those of the whole thin slab at its k-points, surface states and underside included, so they aren't the material's own. Those points omit Γ, so they can overstate even the slab's gap, and serve only to compare states. Where a molecule has no bound empty level, its LUMO is a state of its box. The dipole is the whole cell's, and is positive where its positive end is on top. Bader's charges are left out where their basins were doubtful, and on a slab with covalent bonds between like atoms, where their signs can mislead. Hirshfeld's are on another scale, and are usually several times smaller. ", "in_order": [{"state": "the surface before the step", "is": "a minimum", "lengths_Å": {"Sn49–Si41": 2.66}, "bonded_neighbours_Å": {"Si41": "Si50 2.35, Si34 2.35, Si37 2.39, Sn49 2.66", "Sn49": "Cl81 2.36, Cl73 2.48, Cl82 2.78, Si48 2.59, Si41 2.66"}, "hirshfeld_charges_e": {"Si41": -0.02, "Sn49": 0.33}, "gap_eV": {"r²SCAN+rVV10": 1.34, "HSE06-D3(BJ)": 1.77}, "band_edges_from_the_vacuum_eV": {"r²SCAN+rVV10": {"highest_filled": -6.19, "lowest_empty": -4.85}, "HSE06-D3(BJ)": {"highest_filled": -6.5, "lowest_empty": -4.73}}, "dipole_e_Å": -0.73}, {"state": "the arriving gas", "is": "a molecule of Cl₂", "lengths_Å": {"Cl83–Cl84": 1.99}, "bonded_neighbours_Å": {"Cl83": "Cl84 1.99", "Cl84": "Cl83 1.99"}, "hirshfeld_charges_e": {"Cl83": 0.0, "Cl84": 0.0}, "homo_lumo_gap_eV": {"r²SCAN+rVV10": 3.5, "HSE06-D3(BJ)": 4.8}}, {"state": "the adsorbed complex", "is": "a minimum off the path, the lowest that was found with the gas whole, which may lie at another site", "energy_eV": -0.26, "lengths_Å": {"Cl83–Cl84": 2.01, "Cl83–Cl81": 3.0, "Cl83–Cl82": 3.49}, "bonded_neighbours_Å": {"Cl81": "Sn49 2.38", "Cl82": "Si52 2.09, Sn49 2.78", "Cl83": "Cl84 2.01", "Cl84": "Cl83 2.01"}, "hirshfeld_charges_e": {"Cl81": -0.17, "Cl82": -0.01, "Cl83": -0.02, "Cl84": -0.03}, "gap_eV": {"r²SCAN+rVV10": 1.33, "HSE06-D3(BJ)": 1.76}, "dipole_e_Å": -0.83}, {"state": "the surface after the step", "is": "a minimum", "energy_eV": -2.68, "lengths_Å": {"Sn49–Cl83": 2.47, "Si41–Cl84": 2.08, "Cl83–Cl84": 3.26, "Sn49–Si41": 4.6}, "bonded_neighbours_Å": {"Si41": "Cl84 2.08, Si37 2.33, Si50 2.34, Si34 2.37", "Sn49": "Cl81 2.37, Cl83 2.47", "Cl83": "Sn49 2.47", "Cl84": "Si41 2.08"}, "hirshfeld_charges_e": {"Si41": 0.07, "Sn49": 0.41, "Cl83": -0.15, "Cl84": -0.04}, "gap_eV": {"r²SCAN+rVV10": 1.59, "HSE06-D3(BJ)": 2.05}, "band_edges_from_the_vacuum_eV": {"r²SCAN+rVV10": {"highest_filled": -6.24, "lowest_empty": -4.65}, "HSE06-D3(BJ)": {"highest_filled": -6.54, "lowest_empty": -4.49}}, "dipole_e_Å": -0.64, "other_bonds_since_the_reactants": "Si48–Cl73 formed, and Si48–Sn49, Sn49–Cl73 and Sn49–Cl82 parted"}]}, "structures": {"about": "Positions in Å of the reacting groups and the atoms that hold them, with the vacuum along +z. The minima and saddles are r²SCAN+rVV10's. The slab is periodic in its plane, so two bonded atoms may be printed a cell apart.", "the surface before the step": "Si34 2.73 8.19 12.39; Si37 5.33 5.45 12.33; Si41 4.10 6.88 13.79; Si48 1.36 3.88 13.74; Sn49 2.44 5.55 15.39; Si50 5.95 7.72 14.96; Cl73 0.05 5.56 16.03; Cl81 2.87 6.19 17.63; Cl82 4.30 3.73 16.38", "the surface after the step": "Si34 2.74 8.15 12.47; Si37 5.52 5.45 12.18; Si41 4.36 6.86 13.62; Si48 1.03 3.97 13.78; Sn49 2.58 6.88 17.86; Si50 6.12 7.62 14.96; Cl73 0.82 5.25 15.47; Cl81 2.71 8.65 19.43; Cl82 4.56 3.40 16.91; Cl83 2.94 8.27 15.86; Cl84 3.69 5.28 14.78"}, "notes_on_the_results": {"doubts": ["The layer is crowded, with a Cl of the reacting atom 3.11 Å from another atom's, and the energies include that strain or its relief.", "By the surface after the step, Sn49–Cl73 parted too. The equation doesn't show that, and the energies include it."]}, "run_times": ["r²SCAN+rVV10 relaxation in VASP, with the learned potential PET-MAD choosing the steps, 2 runs (80 atoms): 645 to 1,902 s each on 16 vCPUs (AMD EPYC).", "r²SCAN+rVV10 single point in VASP, after a rough start in RPBE, 23 runs (80 to 84 atoms): 276 to 1,601 s each on 32 vCPUs (AMD EPYC, Intel Xeon).", "search for the lowest product with the learned potential PET-MAD and D3(BJ), 2 runs (82 to 84 atoms): 215 to 318 s each on 16 vCPUs (AMD EPYC).", "r²SCAN+rVV10 relaxation of a molecule in VASP, with the learned potential PET-MAD choosing the steps (2 atoms): 92 s on 8 vCPUs (AMD EPYC).", "r²SCAN+rVV10 single point of a molecule in VASP, after a rough start in RPBE (2 atoms): 130 s on 8 vCPUs (AMD EPYC).", "r²SCAN+rVV10 relaxation in VASP, with the learned potential PET-MAD choosing the steps, 15 runs (82 to 84 atoms): 257 to 1,913 s each on 32 vCPUs (AMD EPYC, Intel Xeon).", "relaxations with the learned potential PET-MAD and D3(BJ) (82 atoms): 153 s on 8 vCPUs (AMD EPYC).", "search for the step's paths with the learned potential PET-MAD and D3(BJ), 2 runs (84 atoms): 1,648 to 6,243 s each on 16 vCPUs (AMD EPYC).", "starts for a second search with the learned potential PET-MAD and D3(BJ), 2 runs (84 atoms): 174 to 237 s each on 8 vCPUs (AMD EPYC, Intel Xeon).", "searches for saddles and their ends with a learned potential, and not DFT, 2 runs (84 atoms): 196 to 202 s each on one shared H100.", "r²SCAN+rVV10 search for saddles and their ends in VASP, with the learned potential PET-MAD choosing the steps, 2 runs (84 atoms): 38,736 to 41,240 s each on 32 vCPUs (AMD EPYC).", "rev-vdW-DF2 single point of a molecule in VASP, after a rough start in RPBE (2 atoms): 137 s on 8 vCPUs (AMD EPYC).", "RPBE single point of a molecule in VASP, after a rough start in RPBE (2 atoms): 50 s on 8 vCPUs (AMD EPYC).", "HSE06-D3(BJ) single point of a molecule in VASP, after a rough start in RPBE (2 atoms): 31 s on 8 vCPUs (AMD EPYC).", "rev-vdW-DF2 single point in VASP, after a rough start in RPBE, 11 runs (82 to 84 atoms): 293 to 906 s each on 16 vCPUs (AMD EPYC, Intel Xeon).", "RPBE single point in VASP, after a rough start in RPBE, 11 runs (82 to 84 atoms): 179 to 685 s each on 16 vCPUs (AMD EPYC, Intel Xeon).", "HSE06-D3(BJ) single point in VASP, after a rough start in RPBE, 11 runs (82 to 84 atoms): 700 to 4,308 s each on 32 vCPUs (AMD EPYC).", "r²SCAN+rVV10 force constants by finite differences in VASP, 9 runs (82 to 84 atoms): 4,497 to 8,436 s each on 32 vCPUs (AMD EPYC, Intel Xeon).", "r²SCAN+rVV10 force constants by finite differences in VASP (2 atoms): 271 s on 8 vCPUs (AMD EPYC).", "search for open lines to the bond with the learned potential PET-MAD and D3(BJ) (84 atoms): 399 s on 16 vCPUs (Intel Xeon).", "r²SCAN+rVV10 search for a direct attack in VASP, with the learned potential PET-MAD choosing the steps (84 atoms): 6,336 s on 32 vCPUs (AMD EPYC).", "first guesses at the step's saddles with the learned potential PET-MAD and D3(BJ) (84 atoms): 202 s on 16 vCPUs (AMD EPYC).", "relaxations with a learned potential, and not DFT (84 atoms): 58 s on one shared H100.", "checks of the proposed structures with the learned potential PET-MAD and D3(BJ) (84 atoms): 14 s on 8 vCPUs (Intel Xeon).", "search for an intact product with the learned potential PET-MAD and D3(BJ) (84 atoms): 360 s on 16 vCPUs (AMD EPYC)."]}